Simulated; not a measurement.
{"material": "amorphous Ge₃₂Sb₂₇Te₄₁", "nominal_atomic_percent": {"Ge": 32.0, "Sb": 27.0, "Te": 41.0}, "how_its_cells_were_made": "A learned potential (a NEP) cooled 6 melts of about 100 atoms (starting temperature 1200 K) at 0.7 K/ps, under 0.3 GPa, and another, PET-MAD, annealed them. VASP, in r²SCAN+rVV10 without spin, then relaxed each glass's atoms and volume at 0 K. The melts were cooled under a load, which was chosen to bring six trial glasses near their measured densities. So fast a quench leaves more disorder than a real glass has, and the composition may really crystallise or unmix.", "cells": 6, "density": {"method": "The volume that VASP's r²SCAN+rVV10 gave after the learned potential's quench.", "known_error": "It was about 4% under the measured density in 32 chalcogenide glasses and films.", "g_per_cm3": 5.66}, "thermal_conductivity": {"method": "Calculated by the harmonic theory of Allen and Feldman, in r²SCAN+rVV10 without spin, by our plane-wave PAW DFT code. That relaxed each cell's atoms again at its volume, to 0.003 eV/Å, and found its force constants by perturbation theory, at 300 eV and Γ. They were interpolated to 4×4×4 wavevectors, with the long-ranged forces of the Born charges. Those forces are left out in cells 1, 2, 3, 4 and 6, and the levels there are smeared by 0.05 eV. A mode's diffusivity sums its couplings to the others by the heat flux, and we gave that sum's delta function a Gaussian's standard deviation of 0.29 to 0.32 meV, which is four spacings of the lower half of the modes. The modes have Bose–Einstein statistics, and the structure is frozen at every temperature. Anharmonicity, the long free paths of sound waves, any electrons' heat and a film's interfaces are left out.", "known_error": "It usually reads low, and it failed its check on changes. For about 35 chalcogenide glasses and films at room temperature, it gave a median of about 0.75 of the measured value, and 0.6 to 1.15 for eight in ten. Most bulk selenides read about 0.7, as did Ge₂Sb₂Te₅, the best-measured film, while one laboratory's films and two Te-rich glasses mostly read high. It followed the changes among bulk Ge–Ga–Se glasses, but among like tellurides it did worse than assuming none. Other temperatures are unchecked, and many such glasses soften or crystallise below 600 K.", "numerical_tests": "In tests on about ten chalcogenide cells, another k-point moved the value at 300 K by up to 4%, and the recommended 500 eV by about 1% at most. Leaving out the Born charges' forces lowered it by 2 to 6%. VASP's force constants, with our own sum, gave 7% more in one cell. Twice the atoms moved GeSe₂'s by −1 ± 3%.", "cautions": ["Some of these results are doubtful; see the notes after them."], "at_300_k_w_per_m_k": 0.153, "its_standard_error_over_the_cells": 0.003, "by_cell_at_300_k_w_per_m_k": {"1": 0.145, "2": 0.164, "3": 0.162, "4": 0.147, "5": 0.15, "6": 0.152}, "thermal_diffusivity_at_300_k_mm2_per_s": 0.121, "by_temperature_w_per_m_k": {"100 K": 0.144, "150 K": 0.149, "200 K": 0.152, "250 K": 0.153, "300 K": 0.153, "400 K": 0.154, "500 K": 0.154, "600 K": 0.154}, "notes_on_the_results": {"cautions": ["In cell 2, some interpolated modes away from Γ are imaginary, and are left out.", "Cell 4: Its response to a field was very uneven, or off by over 10% by the program's estimate, so it was run again without the field."]}}, "minimum_thermal_conductivity": {"method": "Cahill and Pohl's formula, for comparison, with the speeds of sound from Voigt's averages of VASP's r²SCAN+rVV10 elastic constants. For those a learned potential proposed how the ions follow a strain.", "known_error": "It reads high. For about 35 chalcogenides, the value at 300 K was a median 1.3 times the measured one, and 1.1 to 2.1 for eight in ten. Such cells' Young's moduli average about 14% under the measured ones, so the speeds are probably a little low.", "longitudinal_and_transverse_speeds_km_per_s": [2.53, 1.4], "at_300_k_w_per_m_k": 0.29, "at_high_temperature_w_per_m_k": 0.3}, "thermodynamics": {"method": "Our harmonic sums over the same r²SCAN+rVV10 modes of our DFT code, at constant volume.", "known_error": "They weren't checked against measurements. They leave out anharmonicity, expansion, the glass transition and the configurational entropy.", "heat_capacity_j_per_g_k": {"100 K": 0.181, "150 K": 0.205, "200 K": 0.215, "250 K": 0.22, "300 K": 0.223, "400 K": 0.226, "500 K": 0.227, "600 K": 0.228}, "vibrational_entropy_at_300_k_j_per_k_and_mole_of_atoms": 46.1, "zero_point_energy_mev_per_atom": 20.6}, "vibrations": {"method": "Our sums over the same harmonic r²SCAN+rVV10 modes and Allen–Feldman diffusivities of our DFT code, with the cells pooled. A participation ratio is 1 where all atoms share a mode's energy equally.", "known_error": "They weren't checked against measurements. In four cells of various glasses, VASP's wavenumbers agreed within about 5 cm⁻¹ (root mean square). So small a cell describes the lowest band poorly, and overstates a localised mode's participation ratio.", "columns": ["per cent of the modes", "their mean diffusivity in mm²/s", "per cent of the conductivity at 300 K", "their mean participation ratio at Γ", "per cent of the infrared intensity at Γ, by the Born charges of cell 5"], "by_wavenumber_per_cm": {"0 to 20": [2.3, 0.588, 11.5, 0.34, 0.4], "20 to 40": [10.2, 0.291, 25.2, 0.44, 3.4], "40 to 60": [15.1, 0.21, 26.8, 0.48, 7.3], "60 to 80": [15.0, 0.147, 18.6, 0.48, 9.6], "80 to 100": [9.4, 0.094, 7.4, 0.34, 12.1], "100 to 120": [5.9, 0.054, 2.6, 0.2, 13.5], "120 to 140": [6.8, 0.04, 2.3, 0.19, 16.9], "140 to 160": [9.6, 0.035, 2.8, 0.18, 15.5], "160 to 180": [8.1, 0.024, 1.5, 0.15, 6.3], "180 to 200": [5.8, 0.013, 0.6, 0.09, 5.1], "200 to 220": [5.6, 0.01, 0.4, 0.06, 5.7], "220 to 240": [3.2, 0.005, 0.1, 0.05, 3.4], "240 to 260": [1.8, 0.003, 0.0, 0.04, 0.7], "260 to 280": [1.1, 0.002, 0.0, 0.04, 0.1], "280 to 300": [0.1, 0.0, 0.0, 0.05, 0.0], "300 to 320": [0.1, 0.0, 0.0, 0.03, 0.0]}}, "run_times": ["r²SCAN+rVV10 relaxation, perturbation theory and Allen–Feldman sums in our DFT code, 5 runs (97 to 103 atoms): 958 to 3,211 s each on 16 vCPUs (AMD EPYC).", "r²SCAN+rVV10 relaxation, perturbation theory with a field and Allen–Feldman sums in our DFT code, 2 runs (97 to 103 atoms): 1,011 to 2,836 s each on 16 vCPUs (AMD EPYC)."]}